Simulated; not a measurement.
{"reaction": "Ti(iBu)Cl3 → TiCl3 + iBu", "what": "Loss of iBu from trichloro(isobutyl)titanium as a radical, in the gas", "ligands": {"iBu": "isobutyl"}, "about": "Each species is calculated as one uncharged molecule in vacuum, in its lowest form found, whatever its form in a real solid, liquid or vapour. Molecules are chosen to fill series, and some have never been made.", "series": ["Loss of iBu from M(iBu)Cl3 as a radical, in the gas", "Loss of X from TiCl3X as a radical, in the gas", "Loss of iBu from Ti(iBu)Z3 as a radical, in the gas"], "method": {"program": "The DFT code, in Gaussian basis sets, with all electrons and scalar relativity (X2C).", "structures": "Shapes, conformers and spins were searched with the learned potential OrbMol-v2. The lowest few of each spin were then relaxed in PBE0-D3(BJ), which also gave the harmonic vibrations. That used x2c-TZVPPall on C and H, and the energies' basis on other atoms.", "energies": "Single points on those structures, each with a search for lower electronic states, in x2c-TZVPPall (quadruple zeta from K on) with added diffuse functions, and with no counterpoise correction. Open shells are unrestricted, and so is a singlet where that lowers it. Each species has the spin that is lowest in ωB97M-V, which is the main method. ωB97M(2) is a double hybrid. Its second-order term can fail badly for a partly filled d shell, above all in the first row.", "CCSD(T)": "On restricted Hartree–Fock orbitals, in x2c-TZVPPall, plus MP2's change on going to x2c-QZVPPall with added diffuse functions. Hf to Hg instead have cc-pwCVTZ-PP and cc-pwCVQZ-PP, with core potentials. The valence is correlated, with any shells just under it, and the rest is frozen. It isn't extrapolated to a complete basis.", "thermal_terms": "An ideal gas at 1 bar, of rigid rotors with PBE0-D3(BJ)'s unscaled harmonic vibrations. The entropy of modes under about 100 cm⁻¹ is damped by Grimme's formula. Only one conformer counts, so entropies and free energies of floppy molecules are rough. All the methods share these terms, and the spin–orbit shift.", "charges_and_bond_orders": "Intrinsic charges and spin populations come from the DFT code's own form of intrinsic atomic orbitals, and bond orders are Wiberg–Mayer indices in similar orbitals.", "spin_orbit_coupling": "Only degenerate radicals' first-order lowering is counted, from their PBE0 orbitals, or for a free atom from the DFT code's built-in PBE atom."}, "check_against_measurements": "On 30 measured transition metals' bond enthalpies (nearly all to F, Cl or methyl, and none of them to Zr or Hf), ωB97M-V is off by a mean of 18 kJ/mol (4.8%), and passes the marks that were set beforehand. Its changes between like molecules are 23% off, and 47 of the 49 clear ones have the right sign. The other methods' mean errors are PBE0-D3(BJ) 3.7%, r²SCAN-D4 6.2%, ωB97M(2) 5.3%, CCSD(T) 3.8% on 25. CCSD(T)'s leaves out 1 case with a free Cu atom or opposed spins, withheld by a rule made after this check showed that such values can be far off.", "check_of_the_search": "Of 139 random reactions that were searched again, with 2.5 times the effort and other random starts, 0 of 263 species and 2 of 32 saddles came out over 4 kJ/mol lower. The largest fall in a barrier was 41 kJ/mol (13%). The reaction enthalpies moved by a mean of 0.1 kJ/mol (0.04%). That leaves out 1 whose repeat hadn't ended.", "doubts": ["Some of these results are doubtful; see the notes after them."], "products_less_reactants": {"enthalpy_at_298_K_kJ_per_mol": {"ωB97M-V": 197.8, "PBE0-D3(BJ)": 202.2, "r²SCAN-D4": 214.7, "ωB97M(2)": 218.6, "CCSD(T)": 224.2}, "agreement": "The 5 values agree on its sign. They span 26 kJ/mol, or 13% of ωB97M-V's.", "its_parts_kJ_per_mol": {"ωB97M-V electronic energy": 207.2, "spin–orbit shift": 0.0, "PBE0-D3(BJ) zero-point energy": -10.9, "heating to 298 K": 1.6}, "PBE0-D3(BJ)_entropy_at_298_K_J_per_mol_K": 190, "ωB97M-V_Gibbs_energy_at_1_bar_kJ_per_mol": {"298 K": 141, "500 K": 101, "700 K": 61}, "D3(BJ)_dispersion's_part_of_PBE0's_value_kJ_per_mol": 21.4}, "the_broken_bond_in_PBE0-D3(BJ)": {"ligand": "iBu", "distances_Å": {"Ti–C": 2.009}, "bond_order": 0.93, "relaxed_force_constant_N_per_m": 222, "ligand's_intrinsic_charge_e": -0.16, "ligand's_Bader_charge_e": -0.27, "electronic_energy_to_part_the_unrelaxed_fragments_kJ_per_mol": 257, "their_relaxation_afterwards_kJ_per_mol": {"the rest": -19, "the ligand": -25}}, "ceilings_on_the_rate": {"method": "A rough ceiling, as no path was searched: the equilibrium constant, times the rate at which the two products would rejoin if every collision of hard spheres 5 Å across did so, and at most kT/h. A barrier to rejoining, a change of spin or the need to line up makes the real rate lower, perhaps by powers of ten. It's the forward rate alone, in the high-pressure limit, so a small molecule at a reactor's pressure can be far slower, and a surface far faster. The rates aren't checked against measurements, and an error of 10 kJ/mol changes one 8-fold at 300 °C. The methods share their entropies, whose error can be tenfold too, and isn't in the spread.", "200 °C": {"log10_of_the_rate_per_s": {"ωB97M-V": -2.0, "PBE0-D3(BJ)": -2.5, "r²SCAN-D4": -3.8, "ωB97M(2)": -4.3, "CCSD(T)": -4.9}, "spread_across_methods_in_powers_of_ten": 2.9, "in_ωB97M-V": {"set_by": "the products' parting", "ΔH_kJ_per_mol": 197, "log10_of_the_prefactor_of_exp(−ΔH/RT)_per_s": 19.7}}, "300 °C": {"log10_of_the_rate_per_s": {"ωB97M-V": 1.8, "PBE0-D3(BJ)": 1.5, "r²SCAN-D4": 0.3, "ωB97M(2)": 0.0, "CCSD(T)": -0.6}, "spread_across_methods_in_powers_of_ten": 2.4, "in_ωB97M-V": {"set_by": "the products' parting", "ΔH_kJ_per_mol": 195, "log10_of_the_prefactor_of_exp(−ΔH/RT)_per_s": 19.7}}, "400 °C": {"log10_of_the_rate_per_s": {"ωB97M-V": 4.5, "PBE0-D3(BJ)": 4.2, "r²SCAN-D4": 3.2, "ωB97M(2)": 2.9, "CCSD(T)": 2.5}, "spread_across_methods_in_powers_of_ten": 2.0, "in_ωB97M-V": {"set_by": "the products' parting", "ΔH_kJ_per_mol": 194, "log10_of_the_prefactor_of_exp(−ΔH/RT)_per_s": 19.6}}}, "species": [{"species": "Ti(iBu)Cl3", "name": "trichloro(isobutyl)titanium", "formula": "C4H9Cl3Ti", "spin": "singlet", "starts_relaxed": {"by the learned potential": 24, "by DFT, until clearly higher": 3}, "in_PBE0-D3(BJ)": {"bonds_to_the_centre": [{"ligand": "iBu", "count": 1, "distances_Å": {"Ti–C": 2.009}, "bond_order": 0.93, "relaxed_force_constant_N_per_m": 222, "ligand's_intrinsic_charge_e": -0.16}, {"ligand": "Cl", "count": 2, "distances_Å": {"Ti–Cl": 2.196}, "bond_order": 0.98, "relaxed_force_constant_N_per_m": 228, "ligand's_intrinsic_charge_e": -0.37}, {"ligand": "Cl", "count": 1, "distances_Å": {"Ti–Cl": 2.179}, "bond_order": 1.04, "relaxed_force_constant_N_per_m": 250, "ligand's_intrinsic_charge_e": -0.33}], "angles_degrees": {"C–Ti–Cl": [104, 107], "Cl–Ti–Cl": [110, 118]}, "centre's_charge_e": {"intrinsic": 1.23, "Bader": 1.99}, "dipole_moment_D": 2.9, "highest_filled_level_eV": -8.06, "orbital_gap_eV": 5.13, "zero_point_energy_kJ_per_mol": 327.0, "entropy_at_298_K_J_per_mol_K": 457, "strongest_harmonic_infrared_bands_[cm⁻¹,km/mol]": [[435, 48], [482, 155], [540, 89], [2856, 48], [3047, 50]], "atoms_Å": "Ti 0.000 0.000 0.000; C -3.258 1.848 -0.327; C -2.384 1.076 0.650; C -2.987 1.010 2.046; C -0.959 1.628 0.682; H -4.254 1.406 -0.393; H -3.366 2.883 0.003; H -2.823 1.850 -1.327; H -2.373 0.028 0.279; H -3.085 2.015 2.461; H -3.978 0.553 2.022; H -2.360 0.421 2.718; H -0.594 1.875 1.682; H -0.786 2.469 0.006; Cl -0.296 -1.600 1.475; Cl -0.702 -0.351 -2.050; Cl 2.091 0.612 -0.022"}}, {"species": "TiCl3", "name": "titanium trichloride", "formula": "Cl3Ti", "spin": "doublet", "⟨S²⟩_in_ωB97M-V": 0.753, "starts_relaxed": {"by the learned potential": 16, "by DFT, until clearly higher": 5}, "in_PBE0-D3(BJ)": {"bonds_to_the_centre": [{"ligand": "Cl", "count": 3, "distances_Å": {"Ti–Cl": 2.19}, "bond_order": 0.99, "relaxed_force_constant_N_per_m": 248, "ligand's_intrinsic_charge_e": -0.4}], "angles_degrees": {"Cl–Ti–Cl": [120]}, "centre's_charge_e": {"intrinsic": 1.18, "Bader": 1.81}, "centre's_intrinsic_spin_population": 1.08, "dipole_moment_D": 0.0, "highest_filled_level_eV": -7.67, "orbital_gap_eV": 4.49, "zero_point_energy_kJ_per_mol": 9.9, "entropy_at_298_K_J_per_mol_K": 333, "strongest_harmonic_infrared_bands_[cm⁻¹,km/mol]": [[503, 340]], "atoms_Å": "Ti 0.000 0.000 0.000; Cl 0.498 -2.129 0.122; Cl -1.982 0.623 -0.694; Cl 1.484 1.506 0.572"}}, {"species": "iBu", "name": "isobutyl radical", "formula": "C4H9", "smiles": "[CH2]C(C)C", "spin": "doublet", "⟨S²⟩_in_ωB97M-V": 0.753}], "notes_on_the_results": {"doubts": ["ωB97M-V's reaction energy is 26 kJ/mol below CCSD(T)'s 234 (both electronic), so the main value is unsure."]}, "run_times": ["search over shapes, conformers and spins, with the learned potential OrbMol-v2, 3 runs (4 to 17 atoms): 17 to 98 s each on 4 vCPUs (AMD EPYC).", "PBE0-D3(BJ) relaxations and vibrations, in the DFT code (17 atoms): 412 s on 8 vCPUs (AMD EPYC).", "single points in four functionals, with PBE0's charges and bond orders, in the DFT code (17 atoms): 273 s on 8 vCPUs (AMD EPYC).", "PBE0-D3(BJ) relaxations and vibrations, in the DFT code, 2 runs (4 to 13 atoms): 43 to 280 s each on 4 vCPUs (AMD EPYC).", "single points in four functionals, with PBE0's charges and bond orders, in the DFT code, 2 runs (4 to 13 atoms): 35 to 59 s each on 4 vCPUs (AMD EPYC).", "CCSD(T) in a triple-zeta basis, and MP2 in a quadruple-zeta one, in the DFT code (17 atoms): 779 s on 16 vCPUs (Intel Xeon).", "CCSD(T) in a triple-zeta basis, and MP2 in a quadruple-zeta one, in the DFT code, 2 runs (4 to 13 atoms): 80 to 104 s each on 8 vCPUs (AMD EPYC).", "PBE0-D3(BJ) single points of the two unrelaxed fragments, in the DFT code (4 atoms): 16 s on 4 vCPUs (AMD EPYC)."]}